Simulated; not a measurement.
{"formula": "BiCrOsO6", "space_group": "P-31c", "property": "band gap", "method": {"name": "HSE06, without phonons or spin–orbit coupling", "program": "dft", "known_error": "In our tests HSE06 left no gap in two magnets that are measured to have one of about 1 eV or more."}, "notes": ["The calculation keeps the crystal's symmetry, so it could miss a gap that needs orbitals or charges to order, or atoms to pair.", "Spin–orbit coupling, which is left out, can open a gap in a partly filled 4d or 5d shell.", "An atomic sphere holds only a third to three quarters of a 4d or 5d ion's spin.", "The remaining notes are on the crystal's structure and ground state.", "The magnetic orders were compared without spin–orbit coupling, which is strong on Os, and can change which is lowest.", "r²SCAN+U can choose the wrong magnetic order, or give one to a crystal that really has none."], "caution": "The crystal's structure or ground state is in some doubt; see the notes after the results.", "structure": {"cell": {"a": 5.143, "c": 9.786}, "sites": [["Bi", "2b", 0, 0, 0], ["Cr", "2c", "1/3", "2/3", 0.25], ["Os", "2d", "2/3", "1/3", 0.25], ["O", "12i", 0.0056, 0.3719, 0.6418]], "relaxed_in": "r²SCAN+U (U = 1 eV on Cr)", "starting_structure": "a calculated one from the Alexandria database"}, "values": {"band_gap_eV": 0.0, "sizes_of_the_largest_moments_within_atomic_spheres_μB": {"Cr": 2.38, "Os": 0.94, "O": 0.11}}, "ground_state": {"method": "r²SCAN+U", "program": "dft", "energy_above_hull_meV_per_atom": 24, "band_gap_eV": 0.0, "band_gap_with_spin_orbit_eV": 0.0, "magnetic_order": "antiferromagnetic", "kind_of_order_is_decided_in_this_method": false}, "notes_on_the_results": {"notes": ["The bands touch, cross or nearly do, so any gap is under 0.05 eV.", "The band edges aren't followed once the gap has closed, so how far the bands overlap or have crossed is unknown.", "The remaining notes are on the crystal's structure and ground state.", "The magnetic order is undecided, since the lowest states are too close to rank with confidence.", "In its magnetic order, a distortion strains the crystal by up to 0.6% and shifts atoms by up to 0.02 Å, which is averaged out in the structure that is given.", "The crystal comes out as a metal with its U, which suits insulators: a U favours moments, and an order of charges or orbitals that would open a gap can be missed."]}, "run_times": {"this_property": ["HSE06 single point with band energies, 3 runs (36 atoms, 45 k-points, spin-polarised): from 3.7 min (bands at 7 k-points) to 8.0 min (bands at 18 k-points) on 32 vCPUs (Intel Xeon), summing to 18 min.", "PBEsol+U single point, 7 runs (36 atoms, 6 k-points, spin-polarised): 25 to 43 s each on 4 vCPUs (Intel Xeon), summing to 3.8 min.", "PBEsol+U search for the lowest filling of the orbitals (36 atoms, 6 k-points, spin-polarised, light settings): 4.2 min on 4 vCPUs (Intel Xeon).", "Together these used 10 vCPU-hours."]}}